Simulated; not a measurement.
{"formula": "Y2CuSi", "space_group": "P2_1/m", "property": "relaxed structure and formation energy", "method": {"name": "r²SCAN", "program": "dft", "known_error": "On alloys and other crystals with few anions or none in our tests, it missed measured formation enthalpies by 0.05 eV per atom and volumes by 1.5% on average. Its competing phases and elements may have used any of our builds. Put on one zero, their energies agreed within 0.13 meV per atom in nine of ten, but about one magnetic run in fifty ended in another state."}, "notes": ["A learned potential took the relaxation's first steps, and DFT finished it. No distortion of lower symmetry was looked for, except any that an order of spins or orbitals brings, so the crystal may be unstable against one.", "The hull is built from a list of measured and predicted phases of these elements, in the same method. Most of those were relaxed by a learned potential and then loosely by DFT, which in a few left the potential's cell as it was.", "In our tests the cohesive energies of 22 transition metals missed by 0.4 eV per atom on average, and a compound carries its elements' errors in proportion.", "The states at the Fermi level are averaged over about 0.1 eV.", "A label such as Y1 counts that element's sites, in the structure's order.", "The formation energy is relative to hcp Y (ferromagnetic in r²SCAN, unlike the real metal; the moments lower that metal by about 40 meV per Y atom), fcc Cu and diamond Si.", "r²SCAN can give a metal moments that are too large, or that the real one lacks, and can choose the wrong order."], "caution": "Some of these results are doubtful; see the notes after them.", "values": {"formation_energy_eV_per_atom": -0.593, "energy_above_hull_meV_per_atom": 17, "cohesive_energy_eV_per_atom": 4.79, "band_gap_eV": 0.0, "states_at_fermi_level_per_eV_per_atom": 0.51, "unenhanced_sommerfeld_coefficient_mJ_per_K2_per_mol_of_atoms": 1.2, "density_g_per_cm3": 5.08, "volume_Å3_per_atom": 22.03, "magnetic_order": "ferromagnetic", "kind_of_order_is_decided_in_this_method": false, "net_moment_μB_per_formula_unit": 0.87, "dimensions_of_bonding": 3, "is_polar": false, "nearest_neighbours_Å": {"Cu–Si": 2.49, "Y–Cu": 2.93}, "neighbours": {"Y1": "3 Cu (2 at 2.93 and 1 at 3.03 Å), 4 Si (2 at 2.99, 1 at 3.05 and 1 at 3.10 Å) and 5 Y (2 at 3.65 and 3 at 3.72 Å)", "Y2": "4 Cu (2 at 2.94, 1 at 3.01 and 1 at 3.34 Å), 3 Si (2 at 3.00 and 1 at 3.03 Å) and 7 Y at 3.63 to 3.74 Å", "Cu": "2 Si at 2.49 Å (110° apart) and 7 Y at 2.93 to 3.34 Å", "Si": "2 Cu at 2.49 Å (110° apart) and 7 Y at 2.99 to 3.10 Å"}, "lowest_mixture_of_other_formulas": [{"formula": "Y3CuSi2", "space_group": "Pnma", "share_of_atoms": 0.75, "formation_energy_eV_per_atom": -0.732, "structure_is_from": "Alexandria"}, {"formula": "YCu", "space_group": "Pnma", "share_of_atoms": 0.25, "formation_energy_eV_per_atom": -0.242, "structure_is_from": "the Materials Project"}], "energy_above_that_mixture_meV_per_atom": 17}, "structure": {"cell": {"a": 5.871, "b": 4.09, "c": 7.79, "beta": 109.54}, "sites": [["Y", "2e", 0.2041, 0.25, 0.4143], ["Y", "2e", 0.2172, 0.25, 0.9396], ["Cu", "2e", 0.6133, 0.25, 0.7754], ["Si", "2e", 0.6448, 0.25, 0.2894]], "relaxed_in": "r²SCAN", "before_relaxation": {"source": "a calculated one from the Alexandria database", "space_group": "P2_1/m", "cell": {"a": 5.847, "b": 4.105, "c": 7.879, "beta": 110.27}, "sites": [["Y", "2e", 0.2095, 0.25, 0.4169], ["Y", "2e", 0.2184, 0.25, 0.9381], ["Cu", "2e", 0.6192, 0.25, 0.7781], ["Si", "2e", 0.6525, 0.25, 0.289]]}}, "notes_on_the_results": {"notes": ["A rougher run with slight opposed spins ended close enough in energy to parallel spins that those may not be the lowest, so the kind of order isn't decided.", "Another structure of this formula, one from Alexandria in space group Amm2, lies 1 meV per atom below the crystal, which counts as a tie, and has nearly the same volume."]}, "run_times": {"relaxation_and_ground_state": ["The learned potential PET-MAD, first guess at the structure, which DFT may not use (8 atoms): 11 s on 4 vCPUs (Intel Xeon).", "r²SCAN single point, 2 runs (8 atoms): 10 s (240 k-points, light settings) and 30 s (48 k-points, spin-polarised) on 4 vCPUs.", "r²SCAN single point, 17 runs: from 8 s (8 atoms, 240 k-points, spin-polarised, light settings) to 1.8 min (32 atoms, 72 k-points, spin-polarised, light settings) on 16 vCPUs (AMD EPYC), summing to 8.7 min.", "r²SCAN relaxation, 2 runs (8 atoms, 240 k-points): 14 s (7 steps) and 25 s (spin-polarised, 6 steps) on 16 vCPUs (AMD EPYC).", "r²SCAN single point with band energies (8 atoms, 490 k-points, bands at 326 k-points, spin-polarised): 23 s on 16 vCPUs (AMD EPYC).", "Together these used 2.7 vCPU-hours."]}}